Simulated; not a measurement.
{"formula": "Mn4Cu2Ga2N", "space_group": "P4/mmm", "property": "magnetic moments under pressure", "method": {"name": "r²SCAN, from cells of slightly less and more volume with the shape and atoms relaxed, at 0 K", "program": "dft", "known_error": "In our tests of r²SCAN on three strongly magnetic metals, the net moment's fall with pressure was within 12% of the measured one in two of them, but three times too small in YFe₂, and in 29 crystals whose d ln m/d ln V was 1 or more, another meta-GGA found no magnetic order in half, and typically differed by a factor of two in the rest."}, "notes": ["r²SCAN can give V, Cr or Mn moments that are too large, or that the real metal lacks, and may then make it far too soft. In one test, on ten metals in which a third or more of the atoms were of those elements and had at least 1 μB, three bulk moduli were 24 to 43% below the measured ones, and the rest within 18%.", "The remaining notes are on the crystal's structure and ground state.", "r²SCAN can give a metal moments that are too large, or that the real one lacks, and can choose the wrong order.", "r²SCAN's large moments on Mn made several metals' volumes over 5% too large in our tests."], "caution": "The crystal's structure or ground state is in some doubt; see the notes after the results.", "values": {"log_moment_slope_with_log_volume": 0.95, "hydrostatic_bulk_modulus_GPa": 100}, "structure": {"cell": {"a": 3.904, "c": 7.549}, "sites": [["Mn", "2e", 0, 0.5, 0.5], ["Mn", "2g", 0, 0, 0.229], ["Cu", "2f", 0, 0.5, 0], ["Ga", "2h", 0.5, 0.5, 0.2275], ["N", "1b", 0, 0, 0.5]], "relaxed_in": "r²SCAN", "starting_structure": "a calculated one, made by putting other elements into a structure from the Materials Project or the Crystallography Open Database and relaxing it with the learned potential PET-OMat"}, "ground_state": {"method": "r²SCAN", "program": "dft", "energy_above_hull_meV_per_atom": 38, "magnetic_order": "antiferromagnetic"}, "notes_on_the_results": {"notes": ["With 2% less and more volume (steps of 0.02 in ln V), and the shape and atoms relaxed, in the same magnetic order, the pressure changes by +2.09 and −1.92 GPa, which is a bulk modulus of 100 GPa. Each 1% of volume changes a by 0.32% and c by 0.36%.", "The integral of the spin density's size, which is 1.70 μB per atom, changes by −1.95% when squeezed and by +1.86% when stretched, so d ln m/d ln V is 0.95.", "The remaining notes are on the crystal's structure and ground state.", "In its magnetic order, a distortion strains the crystal by up to 0.8% and shifts atoms by up to 0.05 Å, which is averaged out in the structure that is given."]}, "run_times": {"this_property": ["r²SCAN relaxation in a fixed cell, 8 runs (18 atoms, 392 k-points, spin-polarised): from 56 s (2 steps) to 1.7 min (5 steps) on 16 vCPUs (AMD EPYC), summing to 11 min."]}}